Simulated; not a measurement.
{"formula": "K2TlTiCl6", "space_group": "P-1", "property": "magnetic ordering temperature, exchange couplings and magnons", "method": {"name": "r²SCAN+U+rVV10 (U = 1.4 eV on Ti) fit to collinear orders' energies, with a classical Monte Carlo", "program": "The DFT code and UppASD 6.0.2", "known_error": "On oxides and fluorides with a U it was mostly too low, and came within a quarter of the measured ordering temperature for 7 of 9 in our first test but only 1 of 11 in a second, where it gave 0.1 to 2 times the measured one, and it was far too high for a ferromagnetic iodide."}, "notes": ["These values belong to the calculated collinear order, which may well not be the real one, and another order would have others.", "The couplings are from the energies of collinear orders, with the relaxed crystal held. 18 runs were made, in cells of up to 40 atoms. The k-meshes have 12 to 18 points.", "The Curie–Weiss temperature is much rougher than an ordering temperature, and can have the wrong sign where couplings compete.", "With the same couplings, quantum spins S would have mean-field and Curie–Weiss temperatures (S + 1)/S times as large as these classical ones.", "With a U the couplings and magnons may still be too strong. Classical spins order too low, which can hide that in the temperature.", "The values leave out spin–orbit coupling.", "The remaining notes are on the crystal's structure and ground state.", "In our tests on five chlorides and bromides, the gap in r²SCAN with a U was up to 1.5 eV too narrow.", "r²SCAN+U+rVV10 can choose the wrong magnetic order, or give one to a crystal that really has none.", "A U can give moments to a compound with one d electron that really has none, as it does the metal SrVO₃, and VO₂, whose ions really pair.", "With a U, an order of the d orbitals can distort a crystal far more than it really does."], "caution": "Some of these results are doubtful; see the notes after them.", "values": {"curie_temperature_K": null}, "structure": {"cell": {"a": 6.9, "b": 7.088, "c": 7.594, "alpha": 65.05, "beta": 64.01, "gamma": 64.97}, "sites": [["K", "2i", 0.273, 0.2398, 0.2695], ["Tl", "1a", 0, 0, 0], ["Ti", "1h", 0.5, 0.5, 0.5], ["Cl", "2i", 0.1717, 0.3775, 0.6601], ["Cl", "2i", 0.2798, 0.8167, 0.6328], ["Cl", "2i", 0.3971, 0.7117, 0.1824]], "relaxed_in": "r²SCAN+U+rVV10 (U = 1.4 eV on Ti)", "starting_structure": "a calculated one from the Alexandria database"}, "ground_state": {"method": "r²SCAN+U+rVV10", "program": "dft", "energy_above_hull_meV_per_atom": 40, "magnetic_order": "ferromagnetic", "kind_of_order_is_decided_in_this_method": false}, "notes_on_the_results": {"notes": ["The fit is too poor for any of the figures below to be given as a value. Such a misfit comes from couplings of more than two spins, from orbitals that are filled differently in different orders, or from longer couplings than could be fitted.", "They are fitted to E = −Σ J e·e over pairs of unit vectors, so a positive J favours parallel spins. There are 6 couplings, out to 7.9 Å, which take in those of longer bonds. Of the couplings, 4 are too small to tell from none, and taken as none. The fit misses the energies by 0.02 meV per spin, where those energies span 0.14 meV per spin. The spins are Ti 1.0 μB, by the orders' net moments.", "The chief couplings in meV, each with the first atom's number of such neighbours: Ti–Ti +0.02 (2 at 7.09 Å), −0.04 (2 at 7.51 Å).", "All of one atom's couplings add up to: Ti −0.05 meV.", "Cooled in UppASD, the model ends in a spiral or canted state, 0.09 meV per spin below this order. In that state the Ti–Ti pairs at 7.51 Å that are parallel in this order have a mean cosine of −1.00.", "In a classical Monte Carlo (UppASD) the cooled state orders at 0.19 K, against 0.50 K in mean field. That state isn't the collinear order that was calculated. In one direction its order has next to no stiffness, since its layers or chains are hardly coupled or since couplings cancel, and a lone layer or chain of such spins never quite orders. So the Monte Carlo's figure is only an estimate: the temperature at which the order spreads across the finite sample that was simulated, or across one of its layers. Whether and where the real crystal orders would depend on its anisotropy and on quantum fluctuations, which are left out. The Curie–Weiss temperature is −0.18 K for these classical spins.", "The remaining notes are on the crystal's structure and ground state.", "The crystal's relaxation moved far from the starting structure.", "The crystal's relaxation began in space group R3 with 10 atoms in the primitive cell, and didn't keep that symmetry.", "The magnetic order is undecided, since the lowest states are too close to rank with confidence.", "The gap depends on the order: in r²SCAN+U+rVV10 and on the same k-points, another state, with opposed spins and no net moment, has a gap that is 0.08 eV wider."]}, "run_times": {"this_property": ["r²SCAN+U+rVV10 single point, 18 runs (spin-polarised): from 13 s (20 atoms, 18 k-points) to 62 s (40 atoms, 12 k-points) on 16 vCPUs, summing to 6.9 min.", "UppASD, classical Heisenberg Monte Carlo temperature scan with the model's ground state (1 spin and 2 couplings per cell, supercells of some thousands of spins): 41 s on 16 vCPUs (AMD EPYC).", "Together these used 2.0 vCPU-hours."]}}